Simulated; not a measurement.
{"formula": "ScGeSbO6", "space_group": "P4_2nm", "property": "band gap under pressure", "method": {"name": "r²SCAN, from cells of slightly less and more volume with the shape and atoms relaxed, at 0 K", "program": "dft", "known_error": "In our tests of r²SCAN on nine mostly stiff crystals without moments, the gap's dE/d ln V was on average 1.0 eV from the measured one and its dE/dP 7 meV per GPa, though a soft crystal's error per GPa can be many times that."}, "notes": ["The slopes leave out spin–orbit coupling, which can change them.", "The remaining notes are on the crystal's structure and ground state.", "The gap in r²SCAN is typically 20 to 30% too narrow, by our tests."], "structure": {"cell": {"a": 4.631, "c": 9.16}, "sites": [["Sc", "2a", 0, 0, 0], ["Ge", "2a", 0, 0, 0.332], ["Sb", "2a", 0, 0, 0.6668], ["O", "4c", 0.184, 0.184, 0.4934], ["O", "4c", 0.1955, 0.1955, 0.1784], ["O", "4c", 0.2069, 0.2069, 0.8257]], "relaxed_in": "r²SCAN", "starting_structure": "a calculated one from the Alexandria database"}, "values": {"gap_slope_with_pressure_meV_per_GPa": 48.3, "gap_slope_with_log_volume_eV": -10.3, "least_direct_gap_slope_with_log_volume_eV": -10.3, "hydrostatic_bulk_modulus_GPa": 212}, "ground_state": {"method": "r²SCAN", "program": "dft", "energy_above_hull_meV_per_atom": 48, "band_gap_eV": 2.68, "band_gap_with_spin_orbit_eV": 2.69, "magnetic_order": "none"}, "notes_on_the_results": {"notes": ["With 2% less and more volume (steps of 0.02 in ln V), and the shape and atoms relaxed, the pressure changes by +4.47 and −4.03 GPa, which is a bulk modulus of 212 GPa. Each 1% of volume changes a by 0.39% and c by 0.21%.", "The r²SCAN gap changes by +210 meV when squeezed and by −201 meV when stretched, so dE/d ln V is −10.26 eV and dE/dP is 48.3 meV per GPa.", "The gap stays direct, so the least direct gap has nearly the same slope.", "The remaining notes are on the crystal's structure and ground state.", "The crystal lies 48 meV per atom above another structure of this formula, one from our own calculations in space group P321."]}, "run_times": {"this_property": ["r²SCAN relaxation in a fixed cell, 5 runs (18 atoms, 192 k-points): from 10 s (1 step) to 20 s (4 steps) on 16 vCPUs (AMD EPYC), summing to 72 s.", "r²SCAN single point with band energies, 3 runs (18 atoms, 75 k-points, bands at 30 k-points): 16 to 17 s each on 4 vCPUs (AMD EPYC), summing to 49 s.", "Together these used 22 vCPU-minutes."]}}